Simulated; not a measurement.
{"property": "hyperfine couplings of a paramagnetic defect, as ESR and ENDOR would see them", "host": "4H-SiC", "formula": "SiC", "defect": "Be on a site of Si next to P on a site of Si", "symbol": "Be_Si–P_Si", "charge": 0, "spin_S": "1/2", "lies_on": "the hexagonal site of Si and the quasi-cubic site of Si", "method": "Every coupling is calculated by DFT, and not measured, in the plane-wave PAW program VASP 6.6.1 (a patched build), with the tensors as in Szász, Hornos, Marsman and Gali (Phys. Rev. B 88, 075202). Each is under its method's name: the screened hybrid HSE06; DD-PBE0, an unscreened hybrid with a share of 1/ε∞ = 0.151 of exact exchange (with ε∞ from r²SCAN in our DFT code); the meta-GGA r²SCAN; or the GGA PBEsol. With less exact exchange a trapped carrier tends to spread further. The cell has 160 sites, on r²SCAN's lattice from our DFT code, with the Γ point alone, a cutoff of 400 eV and the PAW files Be_sv, C, P_GW and Si_GW. The starting structure and the spin came from an earlier search over sites, shapes and spins, in r²SCAN and HSE06 in our DFT code. HSE06 relaxed it at that spin, aiming at forces under 0.05 eV/Å. Each method was then made self-consistent at that one structure and spin, from HSE06's orbitals. To show the one k-point's error, which is probably smaller in the hybrids, PBEsol was also run on a 2×2×2 Monkhorst–Pack mesh. The contact term includes VASP's perturbative term for the core's polarisation at C, which VASP finds with a GGA's potential in every method. It leaves out the frozen core's polarisation at P and Si. The calculation is scalar-relativistic, with no spin–orbit coupling, and so has no g shift and no orbital term. It has no vibrations either. Nuclear spins, moments and abundances are from EasySpin's table, after Stone (IAEA INDC(NDS)-0658 and 0650).", "lab_check": "For nuclei other than transition-metal guests' own, the method passed its check against 73 measured couplings of 45 centres: HSE06's median error in a coupling's size was 7%, with 65 within 30%. DD-PBE0's was 7%, r²SCAN's 10% and PBEsol's 19%. HSE06's median error in 16 measured quadrupole couplings' sizes was 8%, and 58 of 71 centres had the point group of their source's model. Signs weren't checked, and many of the measured values were read from abstracts or from others' tables. Another 8 measured centres have no finished calculation.", "known_error": "In tests in HSE06 on a few centres, the largest coupling of the atom with the most spin changed by up to 7% in a cell twice as large (5 centres, in SiC, AlN, Si₃N₄ and HfO₂), by up to 3% with a higher cutoff and finer grids (9 centres), and by under 1% when relaxed further (10). In the first two of those tests, weaker couplings changed by up to 11% and 6%. All of those were at the Γ point. For five more centres in smaller cells of InGaZnO₄, In₂O₃ and ZnO, three of them at a mean-value point, the higher cutoff and finer grids changed none by over 4%. In narrower gaps the spin reaches further, and the errors are larger: for Se⁺ in Si, in PBEsol, 512 sites on a mesh changed the nearest Si's coupling by about 20%, and a weaker one by over a factor of two. Each PAW file was tested on a few small radicals or free ions, against all-electron X2C in PySCF in the same functional, with the coupling's operator by our own code. Each isotope below has VASP's error in a for the worst test with s-like spin, and for the worst with pure p or d spin, whose a comes from polarisation alone, where there was such a test. Those errors are percentages of the all-electron HSE06 value, and a positive one lies on the side away from zero. With p or d spin, much of r²SCAN's and PBEsol's difference from HSE06 in a is this error in the core's treatment, so b and the atoms' spins compare the functionals more fairly. The field gradients weren't tested in that way. Quadrupole couplings of B, Zn, Ga, Ge and In may be somewhat off. Searching 61 defects again, with three times the random moves, found a lower state at 7 of their 183 stable charges (4%).", "definitions": "Couplings are for H = S·A·I, with the state's whole spin S, and include the sign of the isotope's magnetic moment. The isotropic part a is the contact term. The axial part b is half of the dipolar principal value of largest size, so an axial tensor has a + 2b along its axis and a − b across it. At g = 2, 28.0 MHz splits a line by 1 mT. Vzz is the electric field gradient's principal value of largest size, and η is |Vxx − Vyy|/|Vzz|. In the methods other than HSE06, b and Vzz are from the principal values whose axes lie nearest to HSE06's. An atom's spin is the net spin, in electrons, of all the space that is nearer to it than to any other atom, so a vacancy's is shared among its neighbours. The parts by angular momentum are those within its PAW sphere, which misses much of a diffuse orbital and can take in some of a neighbour's. Places are in Å from the defect's middle. They and the axes are in the Cartesian frame of the primitive cell below. A small v is a vacancy.", "notes": ["The quadrupole coupling of Be may be somewhat too large, through its PAW file.", "In r²SCAN the a of Be is a little rough. "], "structure_in_HSE06": {"in_words": "One P lies on a 4-fold site of Si, with 4 C at 1.78 to 1.84 Å. One Be lies on a 4-fold site of Si, with 4 C at 1.81 to 2.28 Å. Those two atoms are 2.94 Å apart.", "atoms_as_element_x_y_z_spin": ["P 0.75 -0.32 1.22 0.00", "Be -0.75 0.32 -1.22 0.06", "C -0.70 0.51 0.64 0.02", "C 0.78 -0.33 -1.94 0.05", "C -2.30 -0.33 -1.92 0.04", "C 2.26 0.52 0.63 0.00", "C 0.78 -2.05 0.62 0.00", "C 0.78 -0.34 3.05 0.00", "C -0.76 2.48 -1.98 0.57"]}, "spin_on_all_atoms_by_element": {"HSE06": {"Be": 0.06, "C": 0.9, "P": 0.0, "Si": 0.04}, "DD-PBE0": {"Be": 0.06, "C": 0.89, "P": 0.0, "Si": 0.05}, "r²SCAN": {"Be": 0.05, "C": 0.91, "P": 0.0, "Si": 0.04}, "PBEsol": {"Be": 0.05, "C": 0.87, "P": 0.0, "Si": 0.07}, "PBEsol on the mesh": {"Be": 0.06, "C": 0.86, "P": 0.0, "Si": 0.08}}, "isotopes": {"⁹Be": {"I": "3/2", "γ/2π_MHz/T": -5.983, "Q_barn": 0.0529, "natural_abundance_percent": 100.0, "tests_on_radicals": {"with s-like spin": {"all_electron_a_in_HSE06_MHz": -180, "VASP's_error_percent": {"HSE06": 0, "r²SCAN": -8, "PBEsol": 1}}, "VASP's_error_in_b_in_HSE06_percent": -4}}, "³¹P": {"I": "1/2", "γ/2π_MHz/T": 17.251, "natural_abundance_percent": 100.0, "tests_on_radicals": {"with s-like spin": {"all_electron_a_in_HSE06_MHz": 1159, "VASP's_error_percent": {"HSE06": 2, "r²SCAN": -4, "PBEsol": 3}}, "with pure p spin": {"all_electron_a_in_HSE06_MHz": 131, "VASP's_error_percent": {"HSE06": 14, "r²SCAN": -21, "PBEsol": 31}}, "VASP's_error_in_b_in_HSE06_percent": -1}}, "¹³C": {"I": "1/2", "γ/2π_MHz/T": 10.708, "natural_abundance_percent": 1.07, "tests_on_radicals": {"with s-like spin": {"all_electron_a_in_HSE06_MHz": 288, "VASP's_error_percent": {"HSE06": 1, "r²SCAN": 9, "PBEsol": 5}}, "with pure p spin": {"all_electron_a_in_HSE06_MHz": 83.2, "VASP's_error_percent": {"HSE06": 5, "r²SCAN": 40, "PBEsol": 19}}, "VASP's_error_in_b_in_HSE06_percent": 3}}, "²⁹Si": {"I": "1/2", "γ/2π_MHz/T": -8.465, "natural_abundance_percent": 4.6832, "tests_on_radicals": {"with s-like spin": {"all_electron_a_in_HSE06_MHz": -416, "VASP's_error_percent": {"HSE06": 1, "r²SCAN": -5, "PBEsol": 2}}, "with pure p spin": {"all_electron_a_in_HSE06_MHz": -145, "VASP's_error_percent": {"HSE06": 3, "r²SCAN": -15, "PBEsol": 8}}, "VASP's_error_in_b_in_HSE06_percent": -1}}}, "about_the_shells": "No symmetry was imposed on the runs. The approximate point group has those of the crystal's operations that keep the nearby atoms within 0.07 Å (0.2 Å in a flexible network, if its bonds match), and the main spins and their couplings within 15%, in HSE06 or on a mesh if one was run. Spins and tensors are averaged over it, since the supercell and its k-point often have less symmetry than the defect. Where they split like nuclei by more than that, the group found is too low. A shell is the nuclei of one element that lie about as far from the defect's middle and whose principal values match within about 5% of the largest, by symmetry or by chance. Its values are their mean, and its place, neighbours and axis are those of one of them. Only the defect's own atoms, those with the most spin and the most strongly coupled are given, and none that lies nearly as close to the defect's image in the next cell. The values are for one frozen structure, whose spin can be gathered on fewer atoms than ESR finds. A real centre that hops or tunnels between like distortions shows their average, and one on another of the host's sites may differ.", "approximate_point_group": "C1", "shells": [{"nucleus": "⁹Be", "count": 1, "role": "the defect's own", "place_Å": "-0.75 0.32 -1.22", "from_the_nearest_atom_with_the_most_spin_Å": 2.28, "neighbours": "3 C at 1.81 to 1.87 Å", "spin_on_each_atom": {"HSE06": 0.058, "DD-PBE0": 0.056, "r²SCAN": 0.051, "PBEsol": 0.052, "PBEsol on the mesh": 0.056}, "spin_in_its_sphere_in_HSE06": {"s": -0.002, "p": 0.021}, "isotropic_a_MHz": {"HSE06": 3.05, "DD-PBE0": 2.08, "r²SCAN": 3.89, "PBEsol": 0.05, "PBEsol on the mesh": 0.01}, "axial_b_MHz": {"HSE06": -1.51, "DD-PBE0": -1.41, "r²SCAN": -1.39, "PBEsol": -1.13, "PBEsol on the mesh": -1.2}, "principal_values_in_HSE06_MHz": [4.63, 4.48, 0.04], "axis_of_b_in_HSE06": "-0.04 0.97 -0.22", "quadrupole_coupling_eQVzz/h_MHz": {"HSE06": 1.65, "DD-PBE0": 1.6, "r²SCAN": 1.57, "PBEsol": 1.44, "PBEsol on the mesh": 1.46}, "η_in_HSE06": 0.21}, {"nucleus": "³¹P", "count": 1, "role": "the defect's own", "place_Å": "0.75 -0.32 1.22", "from_the_nearest_atom_with_the_most_spin_Å": 4.51, "neighbours": "4 C at 1.78 to 1.84 Å", "spin_on_each_atom": {"HSE06": 0.002, "DD-PBE0": 0.003, "r²SCAN": 0.003, "PBEsol": 0.003, "PBEsol on the mesh": 0.003}, "spin_in_its_sphere_in_HSE06": {"p": 0.001, "d": 0.001}, "isotropic_a_MHz": {"HSE06": 0.12, "DD-PBE0": 0.23, "r²SCAN": -0.19, "PBEsol": 0.11, "PBEsol on the mesh": -0.07}, "axial_b_MHz": {"HSE06": 1.06, "DD-PBE0": 1.06, "r²SCAN": 1.06, "PBEsol": 0.96, "PBEsol on the mesh": 0.86}, "principal_values_in_HSE06_MHz": [2.23, -1.16, -0.72], "axis_of_b_in_HSE06": "0.87 -0.46 0.16"}, {"nucleus": "¹³C", "count": 1, "role": "the one with the most spin in HSE06", "place_Å": "-0.76 2.48 -1.98", "neighbours": "3 Si at 1.86 Å", "spin_on_each_atom": {"HSE06": 0.57, "DD-PBE0": 0.53, "r²SCAN": 0.544, "PBEsol": 0.426, "PBEsol on the mesh": 0.44}, "spin_in_its_sphere_in_HSE06": {"s": 0.02, "p": 0.294}, "isotropic_a_MHz": {"HSE06": 70.3, "DD-PBE0": 61.1, "r²SCAN": 107, "PBEsol": 46.0, "PBEsol on the mesh": 49.0}, "core's_part_of_a_in_HSE06_MHz": -59.5, "axial_b_MHz": {"HSE06": 52.0, "DD-PBE0": 49.0, "r²SCAN": 51.5, "PBEsol": 38.9, "PBEsol on the mesh": 40.0}, "principal_values_in_HSE06_MHz": [174, 18.3, 18.2], "axis_of_b_in_HSE06": "-0.02 0.96 -0.29"}, {"nucleus": "²⁹Si", "count": 1, "place_Å": "-2.32 3.20 -1.29", "from_the_nearest_atom_with_the_most_spin_Å": 1.86, "neighbours": "4 C at 1.86 to 1.90 Å", "spin_on_each_atom": {"HSE06": 0.006, "DD-PBE0": 0.008, "r²SCAN": 0.004, "PBEsol": 0.011, "PBEsol on the mesh": 0.01}, "spin_in_its_sphere_in_HSE06": {"s": -0.003, "p": -0.005, "d": 0.01}, "isotropic_a_MHz": {"HSE06": 28.6, "DD-PBE0": 25.5, "r²SCAN": 26.8, "PBEsol": 18.1, "PBEsol on the mesh": 16.5}, "axial_b_MHz": {"HSE06": -1.05, "DD-PBE0": -1.07, "r²SCAN": -1.0, "PBEsol": -0.99, "PBEsol on the mesh": -0.57}, "principal_values_in_HSE06_MHz": [30.6, 28.8, 26.5]}, {"nucleus": "²⁹Si", "count": 1, "place_Å": "0.79 3.21 -1.29", "from_the_nearest_atom_with_the_most_spin_Å": 1.86, "neighbours": "4 C at 1.86 to 1.90 Å", "spin_on_each_atom": {"HSE06": 0.006, "DD-PBE0": 0.007, "r²SCAN": 0.004, "PBEsol": 0.01, "PBEsol on the mesh": 0.011}, "spin_in_its_sphere_in_HSE06": {"s": -0.003, "p": -0.006, "d": 0.01}, "isotropic_a_MHz": {"HSE06": 25.9, "DD-PBE0": 23.0, "r²SCAN": 24.7, "PBEsol": 16.5, "PBEsol on the mesh": 16.4}, "axial_b_MHz": {"HSE06": 0.87, "DD-PBE0": 0.72, "r²SCAN": 0.79, "PBEsol": 0.32, "PBEsol on the mesh": 0.38}, "principal_values_in_HSE06_MHz": [27.7, 25.7, 24.4], "axis_of_b_in_HSE06": "-0.10 0.93 -0.35"}, {"nucleus": "²⁹Si", "count": 1, "place_Å": "-0.76 2.32 -3.83", "from_the_nearest_atom_with_the_most_spin_Å": 1.86, "neighbours": "4 C at 1.86 to 1.90 Å", "spin_on_each_atom": {"HSE06": 0.003, "DD-PBE0": 0.004, "r²SCAN": 0.001, "PBEsol": 0.006, "PBEsol on the mesh": 0.007}, "spin_in_its_sphere_in_HSE06": {"s": -0.003, "p": -0.007, "d": 0.008}, "isotropic_a_MHz": {"HSE06": 25.3, "DD-PBE0": 22.5, "r²SCAN": 24.1, "PBEsol": 16.6, "PBEsol on the mesh": 17.0}, "axial_b_MHz": {"HSE06": 0.5, "DD-PBE0": 0.37, "r²SCAN": 0.44, "PBEsol": -0.11, "PBEsol on the mesh": -0.21}, "principal_values_in_HSE06_MHz": [26.3, 25.0, 24.7], "axis_of_b_in_HSE06": "-0.01 0.97 -0.25"}, {"nucleus": "¹³C", "count": 1, "place_Å": "-2.31 5.00 -1.92", "from_the_nearest_atom_with_the_most_spin_Å": 2.96, "neighbours": "4 Si at 1.89 to 1.90 Å", "spin_on_each_atom": {"HSE06": 0.06, "DD-PBE0": 0.063, "r²SCAN": 0.063, "PBEsol": 0.065, "PBEsol on the mesh": 0.053}, "spin_in_its_sphere_in_HSE06": {"s": 0.003, "p": 0.037}, "isotropic_a_MHz": {"r²SCAN": 16.4, "PBEsol": 8.23, "PBEsol on the mesh": 12.2}, "core's_part_of_a_in_HSE06_MHz": -7.54, "axial_b_MHz": {"HSE06": 6.88, "DD-PBE0": 7.14, "r²SCAN": 7.28, "PBEsol": 7.21, "PBEsol on the mesh": 5.58}, "principal_values_in_HSE06_MHz": [26.0, 5.5, 5.29], "axis_of_b_in_HSE06": "-0.29 0.95 -0.14"}, {"nucleus": "¹³C", "count": 1, "place_Å": "0.78 -0.33 -1.94", "from_the_nearest_atom_with_the_most_spin_Å": 3.2, "neighbours": "1 Be at 1.81 Å and 3 Si at 1.84 to 1.86 Å", "spin_on_each_atom": {"HSE06": 0.053, "DD-PBE0": 0.058, "r²SCAN": 0.058, "PBEsol": 0.063, "PBEsol on the mesh": 0.045}, "spin_in_its_sphere_in_HSE06": {"s": 0.003, "p": 0.032}, "isotropic_a_MHz": {"HSE06": 11.0, "DD-PBE0": 9.85, "r²SCAN": 15.5, "PBEsol": 7.59, "PBEsol on the mesh": 7.66}, "core's_part_of_a_in_HSE06_MHz": -6.5, "axial_b_MHz": {"PBEsol": 6.82, "PBEsol on the mesh": 4.74}, "principal_values_in_HSE06_MHz": [23.1, 5.06, 4.87], "axis_of_b_in_HSE06": "-0.46 0.89 0.00"}], "agreement_between_methods": {"about": "Each is against HSE06. The overlap is 1 − Σ|s − s′|/Σ(|s| + |s′|) over all atoms, and is 1 where their spins are the same. The counts and the mean are over the shells above that have a principal value of 5 MHz or more in HSE06, and the mean is of the changes' sizes, in the principal value whose axis lies nearest to that of HSE06's largest.", "DD-PBE0": {"overlap_of_the_atoms'_spins": 0.96, "shells_with_the_same_sign_of_a": "6 of 6", "same_strongest_shell": true, "mean_change_in_the_largest_principal_value_percent": 8}, "r²SCAN": {"overlap_of_the_atoms'_spins": 0.96, "shells_with_the_same_sign_of_a": "6 of 6", "same_strongest_shell": true, "mean_change_in_the_largest_principal_value_percent": 13}, "PBEsol": {"overlap_of_the_atoms'_spins": 0.85, "shells_with_the_same_sign_of_a": "6 of 6", "same_strongest_shell": true, "mean_change_in_the_largest_principal_value_percent": 27}}, "host_crystal": {"space_group": "P6_3mc", "primitive_cell_Å": ["3.0779 0.0000 0.0000", "-1.5390 2.6655 0.0000", "0.0000 0.0000 10.0772"], "supercell_matrix": [[0, 4, 0], [2, -1, -1], [-5, -2, 0]], "nearest_image_Å": 12.3}, "run_times": ["a rough start in PBEsol or PBEsol+U, an HSE06 relaxation, and the couplings in HSE06 and then in the three other methods, and in PBEsol on a mesh, in VASP (160 atoms): 5,322 s on 16 vCPUs (Intel Xeon)."]}